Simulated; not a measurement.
{"formula": "Ca2LaMoO6", "space_group": "P2_1/c", "property": "lattice thermal conductivity", "of": {"temperature_K": 300}, "method": {"name": "harmonic phonons by finite displacements in r²SCAN+U", "program": "Our DFT code for the forces and phonopy 4.13 for the interpolation, with our own scripts for the force constants and sums", "known_error": "In our tests of r²SCAN, 11 of 136 crystals with a measured structure had an imaginary mode, and in 7 crystals whose lowest mode was at 20i to 73i cm⁻¹, VASP's lay within 9 cm⁻¹ of it."}, "notes": ["Wavevectors q are in the reciprocal axes of the conventional cell.", "The remaining notes are on the crystal's structure and ground state.", "The gap in r²SCAN+U may be too narrow, but a U on Mo or W can also open a gap in a crystal that is really a metal.", "r²SCAN+U can choose the wrong magnetic order, or give one to a crystal that really has none.", "A U can give moments to a compound with one d electron that really has none, as it does the metal SrVO₃, and VO₂, whose ions really pair."], "caution": "Some of these results are doubtful; see the notes after them.", "structure": {"cell": {"a": 5.608, "b": 5.981, "c": 9.964, "beta": 124.37}, "sites": [["Ca", "4e", 0.2283, 0.0523, 0.7379], ["La", "2a", 0, 0, 0], ["Mo", "2d", 0.5, 0, 0.5], ["O", "4e", 0.1694, 0.1598, 0.4566], ["O", "4e", 0.2492, 0.7197, 0.4149], ["O", "4e", 0.3999, 0.0769, 0.2755]], "relaxed_in": "r²SCAN+U (U = 2.7 eV on Mo)", "starting_structure": "a guess, made by putting other elements into a known structure and scaling its cell"}, "values": {"conductivity_W_per_m_K": null}, "ground_state": {"method": "r²SCAN+U", "program": "our DFT code", "energy_above_hull_meV_per_atom": 85, "magnetic_order": "ferromagnetic", "kind_of_order_is_decided_in_this_method": false}, "notes_on_the_results": {"notes": ["No conductivity was calculated, since the Boltzmann equation needs every phonon to be real.", "There are imaginary modes at 3 of the 8 wavevectors that were calculated. The lowest calculated mode is 70i cm⁻¹ at q = (1/2, 0, 0). It has 51% of its kinetic energy on La, 39% on O and 11% on Ca. O moves furthest. So the crystal would distort at 0 K, unless zero-point motion prevents it. Heat can make such a structure stable, which harmonic phonons can't show.", "The remaining notes are on the crystal's structure and ground state.", "The crystal's relaxation moved far from the starting structure.", "The magnetic order is undecided, since the lowest states are too close to rank with confidence.", "The gap depends on the order: in r²SCAN+U and on the same k-points, another state, with opposed spins and no net moment, has a gap that is 0.37 eV wider."]}, "run_times": {"this_property": ["Our DFT code, r²SCAN+U single point, 145 runs (spin-polarised): from 31 s (20 atoms, 192 k-points) to 5.2 min (40 atoms, 96 k-points) on 16 vCPUs (AMD EPYC), summing to 6.7 h.", "Our DFT code, PBEsol+U single point, 4 runs (20 atoms, spin-polarised): from 16 s to 33 s (both of those: 36 k-points) on 4 vCPUs (AMD EPYC), summing to 84 s.", "Our DFT code, PBEsol+U single point, 2 runs (20 atoms, spin-polarised): 22 s (150 k-points) and 28 s (192 k-points) on 16 vCPUs (AMD EPYC).", "Our DFT code, PBEsol+U search for the lowest filling of the orbitals, 2 runs (20 atoms, 12 k-points, spin-polarised, light settings): 22 s to 4.4 min each on 4 vCPUs (AMD EPYC).", "Our DFT code, PBEsol+U relaxation (20 atoms, 72 k-points, spin-polarised, 6 steps): 23 s on 16 vCPUs (AMD EPYC).", "Our DFT code, PBEsol+U single point with band energies, 3 runs (20 atoms, 150 k-points, spin-polarised): from 10 s (bands at 10 k-points) to 35 s (bands at 162 k-points) on 16 vCPUs (AMD EPYC), summing to 68 s.", "Our DFT code, PBEsol+U DFPT permittivity and Born charges with their ground state (20 atoms, 90 k-points, further k-points of its own for the field's response, spin-polarised): 1.8 min on 16 vCPUs (AMD EPYC).", "phonopy, phonon spectrum and thermal properties from given force constants (20 atoms): 7 s on 4 vCPUs (AMD EPYC).", "phonopy, phonon density of states from given force constants (20 atoms): 4 s on 4 vCPUs (AMD EPYC).", "Together these used 108 vCPU-hours."]}}